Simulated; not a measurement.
{"formula": "Fe7Zn", "space_group": "Fm-3m", "property": "plasma frequency and Fermi velocity", "method": {"name": "r²SCAN", "program": "The DFT code and BoltzTraP2 26.3.1", "known_error": "In our tests on 28 metals, its plasma frequencies missed the measured ones by 13% in the median and were mostly too high, most of all in the magnets Fe and FeSn, at 1.7 and 2.6 times the measured."}, "notes": ["BoltzTraP2 interpolated the bands from 84 irreducible k-points. The sums over the Fermi surface are at 300 K, without spin–orbit coupling. The plasma frequency is Drude's, unscreened. All electrons are taken to have one mean free path λ, which isn't calculated. Correlations that make electrons heavier are left out.", "These are the figures of the magnetic order that is given, and can change much with that order.", "The remaining notes are on the crystal's structure and ground state.", "r²SCAN puts the magnetic metals Cr, Fe and Co too low in energy beside many of their compounds, so one that has been made can seem unstable, most of all where that element is among its competing phases.", "r²SCAN can give a metal moments that are too large, or that the real one lacks, and can choose the wrong order."], "caution": "The crystal's structure or ground state is in some doubt; see the notes after the results.", "values": {"plasma_frequency_eV": 5.1, "rms_fermi_velocity_1e5_m_per_s": 4.78, "resistivity_times_mean_free_path_1e-16_ohm_m2": 12.3, "spin_polarisation_of_current_percent": 59}, "structure": {"cell": {"a": 7.299}, "sites": [["Fe", "4a", 0, 0, 0], ["Fe", "24d", 0, 0.25, 0.25], ["Zn", "4b", 0.5, 0.5, 0.5]], "relaxed_in": "r²SCAN", "starting_structure": "a calculated one from the Alexandria database"}, "ground_state": {"method": "r²SCAN", "program": "dft", "energy_above_hull_meV_per_atom": 65, "magnetic_order": "ferromagnetic"}, "notes_on_the_results": {"notes": ["The mean plasma frequency is 4.55 eV for the majority spin and 2.31 eV for the minority spin, which add in squares. In these sums the two spins have 0.12 and 0.41 states per eV and atom, with root-mean-square velocities of 9.06 and 2.45 × 10⁵ m/s. With one relaxation time, the current's spin polarisation is 59%, in favour of the majority spin.", "The remaining notes are on the crystal's structure and ground state.", "Another structure of this formula, one from Alexandria in space group I4/mmm, lies 47 meV per atom below the crystal."]}, "run_times": {"this_property": ["r²SCAN single point with band energies, 2 runs (8 atoms, 1,024 k-points, spin-polarised): 24 s (bands at 35 k-points) and 32 s (bands at 84 k-points) on 4 vCPUs (Intel Xeon).", "r²SCAN single point with band energies (8 atoms, 1,024 k-points, bands at 320 k-points, spin-polarised): 33 s on 16 vCPUs (Intel Xeon).", "BoltzTraP2, band interpolation and Boltzmann transport, 2 runs (8 atoms): 21 s (12 bands, 35 irreducible k-points) and 22 s (13 bands, 84 irreducible k-points) on 4 vCPUs (AMD EPYC).", "Together these used 15 vCPU-minutes."]}}